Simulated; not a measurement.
{"formula": "MgSeO3", "space_group": "Pnma", "property": "point defect", "of": {"defect": "interstitial O"}, "method": {"name": "DD-RSH-CAM supercell at one k-point, with the atoms held where r²SCAN left them after a search in PBEsol, and corrected for its size", "program": "VASP 6.6.1, with our DFT code for the band gap and the permittivities, and pydefect 0.10.1 for the correction"}, "notes": ["Charges from +2 to −2 were calculated, in a supercell of 80 atoms whose images lie 10.0 Å apart. There, at one mean-value k-point, away from Γ, VASP relaxed 16 defect structures with PBEsol, and then, with r²SCAN, the best at each charge that the defect held. A relaxation stops, often at its first step in the second functional, once it is predicted to gain under 4 meV more in the first or 8 meV in the second, and that gain is counted. One that runs out of steps may have up to 50 meV left. The size correction (after Kumagai and Oba) uses a static permittivity of 7.2 to 10.6 by axis.", "Each charge's spin was chosen at a k-point that splits degenerate levels, and in PBEsol unless another came close there, so a higher one may be the true one. Only its likeliest places were calculated, so a lower one may have been missed. Only the nearest neighbours are listed, so longer bonds may be left out.", "In our tests on nine oxides of Zn, Cd or main-group metals, DD-RSH-CAM's gap was always wider than the measured one, by 0.7 eV on average. So this gap may be too wide, and levels may lie nearer one edge or both than is given.", "The remaining notes are on the crystal's structure and ground state.", "A real form can lie above another if it is made at high pressure or temperature. DFT can also misrank two forms, as r²SCAN puts rutile above anatase, and hcp Co above bcc.", "The gap in r²SCAN is typically 20 to 30% too narrow, by our tests."], "caution": "Some of these results are doubtful; see the notes after them.", "structure": {"cell": {"a": 5.933, "b": 7.663, "c": 5.004}, "sites": [["Mg", "4a", 0, 0, 0], ["Se", "4c", 0.0224, 0.25, 0.4819], ["O", "4c", 0.0691, 0.25, 0.8208], ["O", "8d", 0.1825, 0.0787, 0.3619]], "relaxed_in": "r²SCAN", "starting_structure": "a calculated one from the Materials Project"}, "values": {"host_band_gap_eV": 7.1, "stable_charges": null, "transition_levels": [{"charges": "+2/0", "above_valence_band_eV": null, "below_conduction_band_eV": null}, {"charges": "0/-1", "above_valence_band_eV": 3.57, "below_conduction_band_eV": 3.53}, {"charges": "-1/-2", "above_valence_band_eV": 4.39, "below_conduction_band_eV": 2.71}]}, "ground_state": {"method": "r²SCAN", "program": "our DFT code", "energy_above_hull_meV_per_atom": 37, "magnetic_order": "none"}, "notes_on_the_results": {"notes": ["VASP then ran DD-RSH-CAM on five of the defect's structures and on the perfect cell, with the atoms held. Those are the states that were stable in r²SCAN or might become so, and the hybrid hasn't tested any other charge. The valence-band top is the perfect cell's highest level, moved by r²SCAN's step from its k-point to the true top, and the gap of 7.1 eV is DD-RSH-CAM's by our DFT code. DD-RSH-CAM's share of exact exchange falls from 100% at short range to 28% at long range, which is the inverse of the crystal's electronic permittivity, and is half way between at 0.3 Å.", "As the Fermi level rises through the gap, the defect's charge seems to go from +2 to 0, then −1, then −2. (+2/0) isn't settled: at a charge of +1, its electron might trap itself in so polar a crystal, and no distortion that would trap it was calculated. Whatever that state's energy, the charges +2 and 0 cross 0.57 eV above the valence-band top and 6.53 eV below the conduction-band bottom. The charge of 0 may not be stable at all, since the state at a charge of +1 may lie lower. (0/−1) lies 3.57 eV above the valence-band top and 3.53 eV below the conduction-band bottom. (−1/−2) lies 4.39 eV above the valence-band top and 2.71 eV below the conduction-band bottom.", "Counting from the valence-band top, the study from r²SCAN's energies, in HSE06's gap of 5.6 eV, has (+2/0) unsettled at 0.08 eV; (0/−1) unsettled at 2.23 eV; (−1/−2) at 3.60 eV. That puts (−1/−2) 2.02 eV below HSE06's conduction-band bottom. That study's energy at a charge of −1 isn't plain r²SCAN's, whose self-interaction tends to spread a carrier. The trapped hole's energy is taken from its orbital, as calculated in the same structure without that carrier.", "At a charge of −2, it has 1 Se at 1.64 Å and 2 Mg at 2.20 Å, and one O atom has moved 0.9 Å away from it. At a charge of −1, with one unpaired electron and 78% of the atoms' spin on three O, it has 1 Se at 1.64 Å, and one Se atom has moved 0.7 Å away from it. At a charge of 0, it has 1 O at 1.47 Å. At a charge of +2, it has 1 O at 1.34 Å.", "At a charge of −1, DD-RSH-CAM leaves a force of 3.1 eV/Å, net of any in the perfect cell, on an atom, so that state might gain up to some tenths of an eV by relaxing. With self-interaction taken out, the study in r²SCAN traps a hole 3.60 eV from the valence-band top, at a charge of −1. Methods can differ by half an eV or more on such a carrier, even on one structure.", "The remaining notes are on the crystal's structure and ground state.", "The crystal lies 37 meV per atom above another structure of this formula, one built by analogy with a form of NiSeO₃, in space group C2/c."], "on_the_method": {"known_error": "This sort of defect wasn't checked systematically, but donors' levels deeper than 0.1 eV were 0.4 eV from measured ones on average, and anion vacancies' 0.2 eV."}}, "run_times": {"this_property": ["Our DFT code, r²SCAN DFPT permittivity and Born charges with their ground state (20 atoms, 54 k-points, further k-points of its own for the field's response): 9 s on 16 vCPUs (AMD EPYC).", "Our DFT code, RPA@r²SCAN dielectric matrix at one q-point with its ground state (20 atoms, 2 k-points, 949 empty bands, 150 eV screening cutoff): 21 s on 16 vCPUs (AMD EPYC).", "Our DFT code, DD-RSH-CAM single point (20 atoms, 24 k-points): 40 s on 16 vCPUs (AMD EPYC).", "Our DFT code, DD-RSH-CAM's screened stand-in single point with band energies (20 atoms, 24 k-points, bands at 2 k-points): 55 s on 16 vCPUs (AMD EPYC).", "Our DFT code, r²SCAN single point (20 atoms, 54 k-points): 10 s on 4 vCPUs (AMD EPYC).", "Our DFT code, HSE06 single point with band energies (20 atoms, 24 k-points, bands at 2 k-points): 53 s on 16 vCPUs (AMD EPYC).", "Our DFT code, r²SCAN single point with band energies (20 atoms, 96 k-points, bands at 4 k-points): 14 s on 4 vCPUs (AMD EPYC).", "Our DFT code, r²SCAN DFPT Γ-point phonons, permittivity and Born charges with their ground state (20 atoms, 54 k-points, further k-points of its own for the field's response): 34 s on 16 vCPUs (AMD EPYC).", "pydefect, finite-size charge corrections, 24 runs: 2 to 4 s each on 4 vCPUs, summing to 55 s.", "Its runs, timed or not, include those on the perfect crystal, and the semilocal search for the defect's structures."]}}